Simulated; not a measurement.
{"material": "amorphous HfO₂", "defect": "Ir in place of Hf", "method": "These results are calculated by density functional theory, in the hybrid HSE06 unless a key names another functional. The film is modelled by 6 periodic cells, with no surface, which were chosen from 12 for a low energy and a wide gap. First the learned potential PET-MAD-S 1.6 quenched them from the melt at about 70 K/ps, with springs to keep hot anions from pairing. r²SCAN then aged each by keeping whichever of over 100 local disturbances lowered it, and r²SCAN+rVV10 relaxed it to zero stress. Plain r²SCAN then relaxed its atoms once more. Each site is a random Hf atom of a cell. The film only relaxes about the defect, and isn't melted or annealed with it, so an impurity that was there during growth may be bonded otherwise. Our plane-wave PAW DFT code relaxed each charge at fixed volume and spin, first in r²SCAN (500 eV) from distorted starts and from the neighbouring charges' structures, and then in HSE06 (450 eV) from the best of those, at Γ. Spin–orbit coupling and zero-point motion are left out. Charged cells have Kumagai and Oba's correction, and vertical levels that of Gake et al., both in our own code, with the film's dielectric constants from perturbation theory in r²SCAN, at Γ in one to three of its cells.", "known_error": "In our tests, mostly on vacancies, H and main-group guests in oxides and nitrides, a site's thermodynamic level in HSE06 moved by 0.05 eV in VASP at the same structures (root mean square), by 0.2 in a cell four times as large, and by 0.2 with 60% more starts, which moved a mean of six sites by 0.1. Most hardly moved, and a few by 1 eV or more. Those starts moved HSE06's vertical levels by 0.4 eV, and formation energies in both HSE06 and r²SCAN by 0.2, apart from two sites in Si₃N₄. Where we compared them, HSE06's gaps of such cells lay from about 1.5 eV under measured ones (SiO₂ and AlN) to about 1 over (Nb₂O₅), so whether a level near an edge is in a real film's gap isn't settled.", "check_against_measurements": "In HSE06, eleven vertical levels in amorphous oxides were 0.9 eV from measured absorption, photoemission and detrapping energies (root mean square), which misses our bar of 0.6, though an absorption also has the attraction that these leave out. The error in a change was 1.2 eV, against 2.1 for predicting none. HSE06's thermodynamic levels in two silicate glasses failed against redox potentials in melts: under 80% of pairs were in order, and changes were worse than predicting none. A melt compensates each charge and these cells don't, and the errors follow the defect's charge, by about 1 eV for each unit.", "definitions": "A level is the Fermi level at which two relaxed charges are equal in energy, whatever barrier lies between them. A vertical level keeps the atoms of its first charge, and has no attraction between electron and hole. Each method's edges are its own highest filled and lowest empty levels of the same cell with nothing added. They can be tail states, and they and the film's own traps can lie on the miscoordinated atoms that a fast quench leaves. U is the level at which a charge gains an electron less that at which it loses one. It is given only at sites where every carrier is on or beside the defect, and the spin on the Ir changes in both steps with no bond between anions made or broken, so its mean needn't be the difference of the mean levels. A carrier counts as spread if under about half of it lies in a sphere of 15 atoms' volume. So small a cell can't hold a shallow, hydrogen-like state. A state with no unpaired electron is spin-restricted. Each method has its own state of each charge, which is the lowest that it found, except that one with a spread carrier has to be 0.7 eV lower to count, and one with a carrier trapped elsewhere 0.5 eV. Charges that weren't tried can be lower, as the film itself can trap further carriers. A bond is any contact within 0.45 Å of the covalent radii's sum that no third atom bridges at over 80°. Formation energies have the Fermi level at the method's own valence edge, and exchange atoms with fcc Ir and hcp Hf. They leave out what the glass itself gained, where undoing the defect shows a gain. If the Ir held all the change, its formal valence would be the charge plus 4. An atom's spin or share is that in its Voronoi cell.", "charges_tried": ["+1", "0", "−1", "−2", "−3"], "site": "4 of 6", "place_angstrom": [0.75, 5.02, 8.54], "bonds_of_the_Hf_that_was_there_in_r2scan": "O at 2.00, O at 2.01, O at 2.06, O at 2.12, O at 2.19, O at 2.32 Å", "the_host_cells_atoms_by_number_of_bonds_in_r2scan": {"Hf": {"5": 1, "6": 12, "7": 23}, "O": {"2": 1, "3": 48, "4": 23}}, "structure_before_relaxing_made_from_the_r2scan_host": {"lattice_angstrom": [[10.731, 0.354, -0.204], [0.352, 11.184, -0.263], [-0.196, -0.263, 11.079]], "positions_angstrom": {"Hf1": [8.15, 4.39, 10.36], "Hf2": [6.52, 8.17, 0.96], "Hf3": [5.05, 9.75, 4.28], "Hf4": [5.68, 4.62, 1.51], "Hf5": [9.13, 2.59, 6.93], "Hf6": [9.93, 0.0, 9.22], "Hf7": [9.82, 0.9, 3.98], "Hf8": [9.76, 9.43, 1.29], "Hf9": [4.0, 7.22, 2.78], "Hf10": [4.37, 0.43, 7.4], "Hf11": [1.1, 4.89, 3.71], "Hf12": [6.21, 9.71, 9.57], "Hf13": [2.88, 9.16, 7.96], "Hf14": [6.88, 1.65, 9.15], "Hf15": [8.8, 4.62, 2.67], "Hf16": [2.84, 2.95, 1.49], "Hf17": [4.22, 3.53, 9.6], "Hf18": [8.93, 1.56, 1.19], "Hf19": [5.09, 0.73, 1.25], "Hf20": [7.72, 10.66, 6.11], "Hf21": [0.79, 6.07, 0.69], "Hf22": [3.02, 6.62, 5.92], "Hf23": [1.5, 8.84, 3.81], "Hf24": [3.48, 6.77, 10.52], "Hf25": [1.32, 0.41, 6.57], "Hf26": [8.81, 7.66, 9.38], "Hf27": [3.44, 3.35, 5.3], "Hf28": [8.58, 8.11, 4.08], "Hf29": [6.67, 1.88, 3.67], "Hf30": [6.2, 4.93, 4.94], "Hf31": [9.03, 5.56, 6.01], "Hf32": [1.25, 0.03, 1.23], "Hf33": [10.7, 8.42, 6.75], "Hf34": [1.67, 1.64, 9.66], "Hf35": [5.88, 6.75, 8.15], "O36": [5.63, 9.95, 0.49], "O37": [5.1, 6.67, 1.01], "O38": [7.47, 6.11, 9.5], "O39": [10.81, 1.42, 2.28], "O40": [2.19, 3.48, 8.79], "O41": [7.95, 0.95, 5.09], "O42": [9.07, 11.05, 2.36], "O43": [10.54, 1.93, 5.62], "O44": [8.76, 2.49, 3.21], "O45": [7.03, 6.04, 6.59], "O46": [2.13, 6.72, 3.82], "O47": [0.91, 9.97, 7.49], "O48": [4.83, 2.74, 2.04], "O49": [7.5, 5.55, 1.09], "O50": [7.88, 6.13, 4.14], "O51": [3.53, 10.28, 5.97], "O52": [2.49, 0.38, 8.3], "O53": [5.38, 7.78, 9.98], "O54": [5.5, 0.1, 5.78], "O55": [1.67, 4.58, 1.75], "O56": [1.22, 2.21, 0.44], "O57": [6.34, -0.13, 8.14], "O58": [2.55, 7.16, 1.2], "O59": [5.06, 2.26, 8.2], "O60": [8.18, 8.28, 2.1], "O61": [4.12, 7.58, 7.42], "O62": [6.98, 1.55, 1.65], "O63": [10.22, 4.3, 7.11], "O64": [2.44, 3.2, 3.6], "O65": [2.91, 1.73, 6.24], "O66": [9.73, 9.28, 8.5], "O67": [1.78, 5.71, 10.11], "O68": [10.23, 11.03, 0.0], "O69": [3.05, 0.75, 1.72], "O70": [9.72, 6.76, 7.74], "O71": [7.91, 3.78, 5.74], "O72": [10.1, 5.19, 10.02], "O73": [3.5, 1.85, 10.62], "O74": [8.49, 0.78, 7.7], "O75": [9.36, 9.54, 5.64], "O76": [4.84, 5.41, 3.28], "O77": [4.58, 10.01, 8.48], "O78": [1.73, 8.3, 5.84], "O79": [1.09, 10.66, 4.57], "O80": [3.34, 9.27, 3.18], "O81": [6.86, 3.97, 3.11], "O82": [3.91, 4.5, 0.41], "O83": [5.89, 0.49, 10.49], "O84": [5.64, 8.46, 2.71], "O85": [1.08, 9.51, 1.84], "O86": [5.39, 2.95, 4.89], "O87": [10.1, 4.61, 4.29], "O88": [6.19, 3.38, 10.49], "O89": [7.15, 8.39, 8.21], "O90": [10.33, 7.99, -0.09], "O91": [2.65, 8.36, 9.71], "O92": [4.42, 7.64, 4.81], "O93": [6.98, 9.12, 4.89], "O94": [10.78, 1.75, 8.21], "O95": [1.06, -0.29, 10.27], "O96": [4.49, 5.06, 6.08], "O97": [8.91, 12.51, 9.95], "O98": [8.02, 9.16, -0.31], "O99": [4.52, 5.47, 9.13], "O100": [-0.42, 8.39, 3.39], "O101": [1.52, 6.6, 7.56], "O102": [5.43, 0.21, 3.24], "O103": [2.0, 4.79, 5.6], "O104": [8.94, 3.34, 11.97], "O105": [10.29, 6.02, 2.15], "O106": [8.04, 3.32, 8.59], "O107": [10.03, 7.14, 5.25], "Ir108": [0.75, 5.02, 8.54]}}, "gap_in_hse06_ev": 5.55, "gap_in_r2scan_ev": 4.42, "levels": [{"charges": "+1/0", "above_valence_edge_in_hse06_ev": 1.87, "below_conduction_edge_in_hse06_ev": 3.68, "above_valence_edge_in_r2scan_ev": 1.24}, {"charges": "0/−1", "above_valence_edge_in_hse06_ev": 2.46, "below_conduction_edge_in_hse06_ev": 3.09, "above_valence_edge_in_r2scan_ev": 1.78}, {"charges": "−1/−2", "above_valence_edge_in_hse06_ev": 3.0, "below_conduction_edge_in_hse06_ev": 2.55, "above_valence_edge_in_r2scan_ev": 2.14}, {"charges": "−2/−3", "above_valence_edge_in_hse06_ev": 3.41, "below_conduction_edge_in_hse06_ev": 2.14, "above_valence_edge_in_r2scan_ev": 2.59}], "vertical_levels": [{"from_charge": "+1", "to_charge": "0", "above_valence_edge_in_hse06_ev": 3.13, "below_conduction_edge_in_hse06_ev": 2.42}, {"from_charge": "0", "to_charge": "+1", "above_valence_edge_in_hse06_ev": 0.67, "below_conduction_edge_in_hse06_ev": 4.88}, {"from_charge": "0", "to_charge": "−1", "above_valence_edge_in_hse06_ev": 3.43, "below_conduction_edge_in_hse06_ev": 2.12}, {"from_charge": "−1", "to_charge": "0", "above_valence_edge_in_hse06_ev": 1.02, "below_conduction_edge_in_hse06_ev": 4.53}, {"from_charge": "−1", "to_charge": "−2", "above_valence_edge_in_hse06_ev": 4.51, "below_conduction_edge_in_hse06_ev": 1.04}, {"from_charge": "−2", "to_charge": "−1", "above_valence_edge_in_hse06_ev": 1.68, "below_conduction_edge_in_hse06_ev": 3.87}, {"from_charge": "−2", "to_charge": "−3", "above_valence_edge_in_hse06_ev": 4.43, "below_conduction_edge_in_hse06_ev": 1.12}, {"from_charge": "−3", "to_charge": "−2", "above_valence_edge_in_hse06_ev": 2.33, "below_conduction_edge_in_hse06_ev": 3.22}], "u_by_charge_in_hse06_ev": {"0": 0.58, "−1": 0.54, "−2": 0.41}, "states_in_hse06": [{"charge": "+1", "unpaired_electrons": 2, "carriers": "on or beside the defect", "lowest_of_the_charges_tried_at_fermi_levels": "below 1.87 eV", "formation_energy_in_r2scan_ev": 8.9, "correction_included_in_hse06_ev": -0.01, "bonds_of_the_added_Ir": "O at 1.76, O at 1.93, O at 2.00, O at 2.02, O at 2.06, O at 2.10 Å", "atoms_with_most_spin": [{"atom": "Ir108", "spin": 1.03}, {"atom": "O101", "spin": 0.71, "from_the_added_atom_angstrom": 1.8, "bonds": "Ir at 1.76, Hf at 2.29 Å"}, {"atom": "O72", "spin": 0.11, "from_the_added_atom_angstrom": 2.1, "bonds": "Ir at 2.06, Hf at 2.16, Hf at 2.21 Å"}], "other_minima": [{"uncorrected_energy_over_this_in_hse06_ev": 0.51, "unpaired_electrons": 0}], "unpaired_electrons_tried_in_either_method": [0, 2, 4], "starts": {"HSE06": 2, "r²SCAN": 11}, "largest_force_ev_per_angstrom": 0.015, "relaxed_positions_of_atoms_that_moved_over_0.15_angstrom": {"Hf22": [3.18, 6.55, 5.85], "Hf33": [10.57, 8.62, 6.77], "O40": [2.08, 3.52, 9.02], "O70": [10.09, 6.84, 7.92], "O72": [10.19, 5.02, 10.05], "O78": [1.73, 8.07, 6.16], "O91": [2.57, 8.29, 9.54], "O101": [1.84, 5.73, 7.52], "O103": [2.16, 4.79, 5.39], "O107": [9.91, 7.26, 5.37]}}, {"charge": "0", "unpaired_electrons": 1, "carriers": "on or beside the defect", "lowest_of_the_charges_tried_at_fermi_levels": "above 1.87 eV and below 2.46 eV", "formation_energy_in_r2scan_ev": 10.14, "bonds_of_the_added_Ir": "O at 1.95, O at 1.96, O at 1.99, O at 2.09, O at 2.09, O at 2.10 Å", "atoms_with_most_spin": [{"atom": "Ir108", "spin": 0.68}, {"atom": "O101", "spin": 0.13, "from_the_added_atom_angstrom": 1.9, "bonds": "Ir at 1.95, Hf at 2.21, Hf at 2.28 Å"}], "other_minima": [{"uncorrected_energy_over_this_in_hse06_ev": 0.87, "unpaired_electrons": 3}], "unpaired_electrons_tried_in_either_method": [1, 3, 5], "starts": {"HSE06": 2, "r²SCAN": 17}, "largest_force_ev_per_angstrom": 0.024, "relaxed_positions_of_atoms_that_moved_over_0.15_angstrom": {"O40": [2.1, 3.62, 8.92], "O67": [1.69, 5.9, 10.0], "O72": [10.21, 4.96, 10.07], "O101": [1.48, 6.4, 7.45], "Ir108": [0.62, 5.07, 8.58]}}, {"charge": "−1", "unpaired_electrons": 0, "carriers": "on or beside the defect", "lowest_of_the_charges_tried_at_fermi_levels": "above 2.46 eV and below 3.00 eV", "formation_energy_in_r2scan_ev": 11.92, "correction_included_in_hse06_ev": 0.16, "bonds_of_the_added_Ir": "O at 2.00, O at 2.00, O at 2.01, O at 2.09, O at 2.12 Å", "other_minima": [{"uncorrected_energy_over_this_in_hse06_ev": 0.3, "unpaired_electrons": 2}], "unpaired_electrons_tried_in_either_method": [0, 2, 4], "starts": {"HSE06": 3, "r²SCAN": 17}, "largest_force_ev_per_angstrom": 0.036, "relaxed_positions_of_atoms_that_moved_over_0.15_angstrom": {"Hf13": [2.56, 9.45, 8.61], "Hf22": [3.1, 6.93, 6.13], "Hf23": [1.49, 8.79, 3.62], "Hf25": [1.44, 0.31, 6.35], "Hf27": [3.45, 3.54, 5.44], "Hf33": [10.76, 8.57, 6.72], "O38": [7.62, 6.07, 9.52], "O40": [2.19, 3.51, 8.95], "O43": [10.51, 1.78, 5.68], "O46": [2.14, 6.73, 3.63], "O47": [0.83, 10.17, 7.39], "O51": [3.52, 10.39, 5.77], "O55": [1.58, 4.46, 1.73], "O56": [1.21, 2.06, 0.45], "O58": [2.6, 7.0, 1.17], "O61": [4.33, 7.58, 7.54], "O64": [2.52, 3.37, 3.7], "O67": [1.77, 5.83, 10.0], "O70": [10.0, 6.73, 7.83], "O72": [10.22, 4.97, 10.06], "O75": [9.37, 9.71, 5.51], "O78": [1.53, 8.22, 5.55], "O79": [1.11, 10.64, 4.37], "O85": [1.04, 9.4, 1.67], "O91": [2.89, 8.59, 10.3], "O94": [10.57, 1.89, 8.48], "O95": [1.08, -0.42, 10.17], "O96": [4.57, 5.2, 6.13], "O101": [1.8, 7.7, 7.86], "O103": [2.04, 5.08, 5.73], "O107": [9.9, 7.26, 5.34], "Ir108": [0.65, 4.88, 8.64]}}, {"charge": "−2", "unpaired_electrons": 1, "carriers": "on or beside the defect", "lowest_of_the_charges_tried_at_fermi_levels": "above 3.00 eV and below 3.41 eV", "formation_energy_in_r2scan_ev": 14.06, "correction_included_in_hse06_ev": 0.47, "bonds_of_the_added_Ir": "O at 1.91, O at 2.02, O at 2.06, O at 2.11 Å", "atoms_with_most_spin": [{"atom": "Ir108", "spin": 0.76}, {"atom": "O67", "spin": 0.11, "from_the_added_atom_angstrom": 1.9, "bonds": "Ir at 1.91, Hf at 2.07, Hf at 2.09 Å"}], "other_minima": [{"uncorrected_energy_over_this_in_hse06_ev": 0.09, "unpaired_electrons": 1}], "unpaired_electrons_tried_in_either_method": [1, 3], "starts": {"HSE06": 2, "r²SCAN": 18}, "largest_force_ev_per_angstrom": 0.045, "relaxed_positions_of_atoms_that_moved_over_0.15_angstrom": {"Hf13": [2.6, 9.3, 8.54], "Hf22": [3.03, 6.9, 6.14], "Hf23": [1.48, 8.8, 3.64], "Hf25": [1.44, 0.28, 6.38], "Hf26": [8.89, 7.53, 9.36], "Hf27": [3.44, 3.52, 5.48], "O40": [2.48, 3.36, 8.62], "O43": [10.52, 1.8, 5.69], "O46": [2.11, 6.74, 3.63], "O47": [0.84, 10.1, 7.41], "O51": [3.53, 10.34, 5.8], "O55": [1.55, 4.44, 1.75], "O58": [2.56, 6.98, 1.18], "O61": [4.2, 7.64, 7.6], "O63": [10.22, 4.31, 7.29], "O64": [2.54, 3.35, 3.7], "O67": [1.83, 5.47, 10.12], "O70": [9.65, 6.91, 7.6], "O72": [9.86, 5.45, 10.0], "O78": [1.54, 8.25, 5.57], "O79": [1.11, 10.66, 4.37], "O91": [2.78, 8.44, 10.24], "O94": [10.63, 1.82, 8.42], "O95": [1.14, -0.44, 10.16], "O96": [4.57, 5.2, 6.18], "O101": [1.7, 7.55, 7.85], "O103": [2.06, 5.06, 5.66], "Ir108": [0.72, 4.34, 9.05]}}, {"charge": "−3", "unpaired_electrons": 0, "carriers": "on or beside the defect", "lowest_of_the_charges_tried_at_fermi_levels": "above 3.41 eV", "formation_energy_in_r2scan_ev": 16.65, "correction_included_in_hse06_ev": 1.0, "bonds_of_the_added_Ir": "O at 1.97, O at 2.09, O at 2.09, O at 2.12, Hf at 2.63 Å", "unpaired_electrons_tried_in_either_method": [0, 2, 4], "starts": {"HSE06": 1, "r²SCAN": 14}, "largest_force_ev_per_angstrom": 0.018, "relaxed_positions_of_atoms_that_moved_over_0.15_angstrom": {"Hf13": [2.55, 9.38, 8.57], "Hf21": [0.81, 5.95, 0.55], "Hf22": [3.03, 6.93, 6.14], "Hf23": [1.5, 8.81, 3.62], "Hf25": [1.41, 0.31, 6.39], "Hf26": [8.91, 7.54, 9.36], "Hf27": [3.41, 3.54, 5.49], "Hf34": [1.51, 1.94, 9.53], "O40": [2.5, 3.48, 8.44], "O46": [2.14, 6.76, 3.64], "O47": [0.81, 10.12, 7.39], "O52": [2.37, 0.55, 8.22], "O56": [1.17, 2.07, 0.4], "O61": [4.23, 7.66, 7.57], "O63": [10.18, 4.27, 7.28], "O64": [2.54, 3.39, 3.7], "O67": [1.94, 5.56, 10.1], "O70": [9.65, 6.91, 7.6], "O72": [9.82, 5.47, 9.99], "O73": [3.35, 1.96, 10.59], "O77": [4.43, 10.1, 8.6], "O78": [1.52, 8.24, 5.55], "O79": [1.11, 10.66, 4.38], "O91": [2.79, 8.51, 10.26], "O94": [10.55, 1.77, 8.36], "O95": [1.08, -0.45, 10.13], "O96": [4.56, 5.22, 6.15], "O101": [1.72, 7.61, 7.85], "O103": [2.04, 5.09, 5.66], "Ir108": [0.73, 4.41, 9.05]}}]}